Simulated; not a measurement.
{"formula": "SrBiO2Br", "space_group": "Cmcm", "property": "point defect", "of": {"defect": "Br on O's site"}, "method": {"name": "r²SCAN supercell at one k-point, searched from several starting structures in PBEsol, corrected for its size, and set against HSE06's band edges", "program": "VASP 6.6.1, with our DFT code for the band edges and the permittivity, and pydefect 0.10.1 for the correction"}, "notes": ["Charges from +1 to −3 were calculated, in a supercell of 60 atoms whose images lie 11.3 Å apart. There, at one mean-value k-point, away from Γ, VASP relaxed 20 defect structures with PBEsol, and then, with r²SCAN, the best at each charge that the defect held. A relaxation stops, often at its first step in the second functional, once it is predicted to gain under 4 meV more in the first or 8 meV in the second, and that gain is counted. One that runs out of steps may have up to 50 meV left. The size correction (after Kumagai and Oba) uses a static permittivity of 9.1 to 16.6 by axis.", "The remaining notes are on the crystal's structure and ground state.", "With spin–orbit coupling a gap in r²SCAN is usually too narrow, so it needn't be nearer the real one than the gap without."], "caution": "Some of these results are doubtful; see the notes after them.", "structure": {"cell": {"a": 5.8, "b": 12.925, "c": 5.674}, "sites": [["Sr", "4c", 0, 0.1029, 0.25], ["Bi", "4c", 0, 0.4217, 0.25], ["O", "8e", 0.268, 0, 0], ["Br", "4c", 0, 0.7555, 0.25]], "relaxed_in": "r²SCAN", "starting_structure": "a measured one from the Crystallography Open Database"}, "values": {"host_band_gap_eV": 4.25, "stable_charges": [1, 0, -1], "further_charges_may_be_stable": true, "transition_levels": [{"charges": "+1/0", "above_valence_band_eV": 2.98, "below_conduction_band_eV": 1.28, "kind": "electron localised at the defect"}, {"charges": "0/-1", "above_valence_band_eV": 3.15, "below_conduction_band_eV": 1.1}], "formation_energy_with_fermi_level_at_valence_band_top_eV": {"+1": 0.41, "0": 3.39, "-1": 6.54}, "formation_energy_with_fermi_level_in_mid_gap_eV": 2.54, "growth_for_these_energies": {"favours_the_defect": "most", "chemical_potentials_from_elements_at_0_K_eV": {"Br": -1.34, "O": -2.39}, "in_equilibrium_with": ["elemental Bi", "solid SrBr₂ from the Materials Project", "solid BiOBr from the Materials Project"]}, "opposite_growth": {"chemical_potentials_from_elements_at_0_K_eV": {"Br": -1.67, "O": -1.1}, "in_equilibrium_with": ["O₂ gas at 1000 K and 1 bar", "solid Sr₂Bi₂O₅ from the Materials Project"], "adds_to_formation_energy_eV": 1.62}, "unpaired_electrons": {"+1": 0, "0": 1, "-1": 0}, "capture_of_a_carrier": {"charge_before": 0, "captures": "hole", "zero_phonon_line_eV": 2.98, "relaxation_energy_eV": 1.41, "mean_phonon_energy_meV": 29, "huang_rhys_factor": null, "classical_barrier_to_nonradiative_capture_eV": 0.44, "emission_peak_if_radiative_eV": 1.57, "emission_width_at_300_K_eV": 0.67}}, "ground_state": {"method": "r²SCAN", "program": "our DFT code", "energy_above_hull_meV_per_atom": 0, "magnetic_order": "none"}, "notes_on_the_results": {"notes": ["Aligned by the mean electrostatic potential, HSE06's valence-band top lies 0.45 eV below r²SCAN's, and its conduction-band bottom 0.17 eV above r²SCAN's, whose gap is 3.63 eV with the supercell's settings. These values leave out spin–orbit coupling, which narrows the ground state's gap by 0.23 eV. Unless it is said below, a deep level stays put while those edges move, so its depth changes by that edge's shift.", "At the level (+1/0) the electron is localised on a single Bi (one with 1 Br and 3 O neighbours). Its energy is taken from the orbital that it fills, in the distorted cell with that orbital empty, since r²SCAN would spread it out, and moves with the conduction-band bottom from r²SCAN to HSE06.", "At a charge of +1, it has 2 Bi at 2.76 Å, 2 Sr at 2.78 Å and 4 O at 2.84 to 3.02 Å, where O had 2 Bi at 2.20 Å, 2 Sr at 2.49 Å and 3 O at 2.69 to 2.84 Å, and lies 0.3 Å off the site. At a charge of −1, it has 2 Sr at 2.91 to 2.99 Å, 2 Br at 3.05 to 3.13 Å, 2 Bi at 3.06 to 3.18 Å and 1 O at 3.44 Å, where O had 2 Bi at 2.20 Å and 2 Sr at 2.49 Å (of which 1 Sr is now 4.90 Å away and 1 Bi is now 4.61 Å away), and lies 3.1 Å off the site, and one Br atom has moved 1.3 Å away from the defect's site. At a charge of −2, with one unpaired electron and 65% of the atoms' spin on two Bi, it has 2 Sr at 2.89 to 2.99 Å, 2 Br at 3.05 to 3.15 Å, 2 Bi at 3.13 to 3.17 Å and 1 O at 3.46 Å, where O had 2 Bi at 2.20 Å and 2 Sr at 2.49 Å (of which 1 Sr is now 4.84 Å away and 1 Bi is now 4.51 Å away), and lies 3.1 Å off the site, and one Br atom has moved 1.3 Å away from the defect's site. At a charge of 0 the defect has the localised electron. 62% of its orbital is on one Bi, with 8% on one Br nearby. The Bi's 3 bonds to O, of 2.11 to 2.23 Å, lengthen by between 0.06 and 0.09 Å, and its bond to Br, of 2.76 Å, lengthens by 0.69 Å. The Bi moves 0.27 Å relative to those neighbours.", "At a charge of −3 it or the atoms near it can rearrange, but the best such structure that was found misses being stable by 0.17 eV where it comes nearest: it has 2 Sr at 2.97 to 3.19 Å, 2 Bi at 3.08 to 3.19 Å and 2 Br at 3.12 to 3.18 Å, where O had 2 Bi at 2.20 Å and 2 Sr at 2.49 Å (of which 1 Sr is now 4.83 Å away and 1 Bi is now 4.19 Å away), and lies 2.9 Å off the site, and one Br atom has moved 1.5 Å off its site.", "At a charge of 0 the defect can capture a hole from the valence-band top, which frees 2.98 eV. The atoms then move, by 18.9 amu^½ Å in mass-weighted distance, and give 1.41 eV to phonons, so the emission peaks at 1.57 eV. Of that relaxation, 0.34 eV is the correction for the cell's size, mostly for the ions' polarisation beyond it. The motion and its forces are only those within the cell. By the forces that set off that motion, the phonons' mean energy is 29 meV, and so the Huang–Rhys factor is 49. That makes the band 0.48 eV wide at half its height in the cold, and 0.67 eV at 300 K. The two states' parabolas cross 0.44 eV up, which is the classical barrier to capture without light. Any error in HSE06's gap passes into these energies. Stiff modes rule the phonons' mean energy, and far softer ones the atoms' motion, so that Huang–Rhys factor can't be trusted. The hole is taken from its band's edge, though by this method it first traps itself in this crystal, by perhaps 0.29 eV, which would lower the zero-phonon line by as much. In our tests in GaN, this method's emission peaks were 0.15 to 0.9 eV too low.", "At a charge of −3 at least one starting structure didn't settle, or rearranged the whole cell, and is left out.", "A charge more negative than −1 would be unusual for this defect, and isn't counted. Its last electrons may be trapped on the host's atoms beside it. By this method an electron also traps itself in the perfect crystal, by 0.17 eV, so no more than the rest of its depth binds it to the defect. Whether a charge more negative than −1 is stable isn't known, since that turns on an energy that this method can't give.", "These numbers aren't settled, and are only for information. With the Fermi level at the valence-band top, the formation energy came out at 10.66 eV at a charge of −2 and 15.08 eV at −3. Counted from the valence-band top, the runs put the level (−1/−2) at 4.12 eV.", "Br₂ and O₂ are taken as no richer than at 1000 K and 1 bar, and all else is at 0 K. The supercell's shape and volume were held, and the strain around this Br reaches its images, so the formation energies may be too high or too low.", "The charge 0 is stable by only 0.09 eV, which is within this method's error, so it may not be stable at all. At a charge of −1 and −2 it has moved so far that it is really an interstitial beside a vacancy. Only the nearest neighbours are listed, so longer bonds may be left out. In such a compound of Bi, HSE06's gap may be too wide as well as too narrow, and the levels' depths err with it. The edges' error also passes into the formation energies of charged states, and of those with a shallow or localised carrier.", "The remaining notes are on the crystal's structure and ground state.", "Without spin–orbit coupling, a wide gap in r²SCAN of an oxide of Bi is typically within about 10% of the measured edge of absorption."], "on_the_method": {"known_error": "This sort of defect wasn't checked systematically, but donors' levels deeper than 0.1 eV were 0.4 eV from measured ones on average, and anion vacancies' 0.6 eV; formation energies were 0.5 eV off for Schottky and Frenkel pairs, nearly all in halides, and a like calculation of neutral oxygen vacancies was 0.8 eV off."}}, "run_times": {"this_property": ["Our DFT code, r²SCAN single point (10 atoms, 48 k-points): 7 s on 4 vCPUs (AMD EPYC).", "Our DFT code, HSE06 single point with band energies (10 atoms, 36 k-points, bands at 2 k-points): 43 s on 16 vCPUs (Intel Xeon).", "Our DFT code, r²SCAN single point with band energies (10 atoms, 90 k-points, bands at 4 k-points): 9 s on 4 vCPUs (Intel Xeon).", "Our DFT code, r²SCAN DFPT Γ-point phonons, permittivity and Born charges with their ground state (10 atoms, 48 k-points, further k-points of its own for the field's response): 22 s on 16 vCPUs (AMD EPYC).", "pydefect, finite-size charge corrections, 28 runs: 1 to 2 s each on 4 vCPUs (AMD EPYC), summing to 54 s.", "Its runs, timed or not, include those on the perfect crystal, and any on an element, but not those behind its hull of competing phases."]}}